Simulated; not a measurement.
{"formula": "CrMnCoGe", "space_group": "F-43m", "property": "optical response and colour of a metal", "method": {"name": "r²SCAN", "program": "dft", "known_error": "In our tests on 21 metals, its reflectance near 633 nm missed the measured one by 4 percentage points in the median, but by 19 to 28 in copper, TiN and AuAl₂, and in an earlier test by 38 in VN."}, "notes": ["The spectrum is that of independent particles, without local fields or spin–orbit coupling. The free electrons' damping isn't calculated, but taken as 0.1 eV. The transitions between bands are smeared by 0.1 eV, and their lifetimes, which would smooth peaks and dips, are left out.", "A reflectance is a flat surface's at normal incidence, and the colour is that of its mirror reflection in daylight. They and ε are means over polarisations. The film is free-standing and has that mean ε, and the sunlight is AM1.5G. The sphere is far smaller than the wavelength, and a value for a range is a mean over photon energy.", "These are the figures of the magnetic order that is given, and can change much with that order. The plasma energy and colour can be far off if the moments are false.", "The lowest plasmon is taken as the first energy at which ε₁ rises through zero with an ε₂ under 2, or under 5 if that zero is sharp. The strongest peak of energy loss can lie far higher. Over 8 eV ε₁ often grazes zero, so the plasmon can be many eV wide, and another zero could have counted. Its energy hasn't been tested against measurement.", "The remaining notes are on the crystal's structure and ground state.", "r²SCAN puts the magnetic metals Cr, Fe and Co too low in energy beside many of their compounds, so one that has been made can seem unstable, most of all where that element is among its competing phases.", "r²SCAN can give a metal moments that are too large, or that the real one lacks, and can choose the wrong order."], "structure": {"cell": {"a": 5.807}, "sites": [["Cr", "4a", 0, 0, 0], ["Mn", "4c", 0.25, 0.25, 0.25], ["Co", "4d", 0.75, 0.75, 0.75], ["Ge", "4b", 0.5, 0.5, 0.5]], "relaxed_in": "r²SCAN", "starting_structure": "a calculated one from the Open Quantum Materials Database"}, "values": {"unscreened_plasma_energy_of_free_electrons_eV": 2.02, "lowest_plasmon_eV": 18.04, "interband_onset_eV": null, "reflectance_percent": {"450 nm": 50, "550 nm": 57, "633 nm": 54, "650 nm": 54}, "permittivity_at_633_nm": {"ε1": 15, "ε2": 27}, "interband_ε2": {"0.5 eV": 5.8, "0.75 eV": 22, "1 eV": 37, "1.25 eV": 34, "1.5 eV": 25, "2 eV": 28, "3 eV": 14, "5 eV": 10}, "colour_CIELAB": {"L*": 80, "a*": -5, "b*": 6, "C*": 7}, "sunlight_absorbed_by_an_opaque_piece_percent": 45, "daylight_through_a_10_nm_film_percent": 15, "absorption_of_a_small_sphere_in_water_um2_per_um3": {"400 to 700 nm": 12, "700 to 1350 nm": 3.3}, "mean_interband_ε2_from_800_to_2500_nm": 27}, "ground_state": {"method": "r²SCAN", "program": "dft", "energy_above_hull_meV_per_atom": 146, "magnetic_order": "ferrimagnetic"}, "notes_on_the_results": {"notes": ["The mean ε₁ first rises through zero at 0.31 eV, but with an ε₂ of 14 that is too damped to count as a plasmon. The lowest zero that is sharp, or has little loss, is the plasmon at 18.04 eV.", "Up to 8 eV, the mean ε₂ of the transitions between bands has local peaks of 41 at 1.1 eV, 32 at 2.1 eV and 17 at 3.8 eV. It is already over 1 at 0.3 eV, the lowest energy that is looked at, so no onset is given. A clear window, in which it stays under 1 just above the plasmon, is looked for only where the plasmon lies under 5 eV.", "The absorption of a small sphere of it in water has no strong, clear peak between 0.5 and 5 eV, but rises to 52 μm² per μm³ by 5 eV. The sphere's plasmon needs ε₁ near −3.5 and a small ε₂."]}, "run_times": {"this_property": ["r²SCAN single point with independent-particle optics (4 atoms, 16×16×16 k-mesh, 64 bands, k·p interpolation between the k-points, spin-polarised): 58 s on 4 vCPUs (AMD EPYC)."]}}